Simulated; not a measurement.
{"formula": "LiYF4", "space_group": "I4_1/a", "property": "the electronic and static permittivities, Born charges and optical vibrations at Γ", "method": {"name": "the dielectric response, starting from the crystal as relaxed in PBE0", "program": "our DFT code", "run_in": "PBE0", "as_run": ["Our DFT code calculated the response to a field and the vibrations at Γ by perturbation theory in PBE0, for the relaxed crystal. The force constants come from a coarser k-mesh than usual, and are corrected by the change that r²SCAN shows between the two."], "by_quantity": ["birefringence: PBE0, of the electrons alone, at long wavelengths; in size", "refractive index: PBE0, of the electrons alone, at long wavelengths"], "in_general": "Perturbation theory gives the electronic permittivity and, except in most magnets, the Born charges. Where it can't take the ground state's functional, another stands in. Harmonic vibrations give the ions' part. Against measurements, r²SCAN's electronic permittivity was typically 5% off (HSE06's 2%), at worst 31% high or 66% low, and the top frequency 3%. Across 120 crystals, r²SCAN's static permittivity was typically 4% off below 20, and 21% above. Our DFT code gives the electrons' response and force constants. A repeat uses VASP. Our own scripts take slopes where runs give only forces or Berry phases, impose symmetry and sum rules, find the modes, and apply Gonze and Lee's formulas."}, "notes": ["Our DFT code calculated the response to a field and the vibrations at Γ by perturbation theory in PBE0, for the relaxed crystal. The force constants come from a coarser k-mesh than usual, and are corrected by the change that r²SCAN shows between the two."], "values": {"electronic_permittivity": 2.17, "static_permittivity": 7.8, "refractive_index": 1.472, "birefringence": 0.026, "lowest_optical_vibration_at_Γ_in_cm⁻¹": 147, "highest_vibration_at_Γ_without_the_longitudinal_shift_in_cm⁻¹": 450, "highest_vibration_at_Γ_with_the_longitudinal_shift_in_cm⁻¹": 576}, "structure": {"origin_choice": 2, "cell": {"a": 5.173, "c": 10.744}, "sites": [["Li", "4a", 0, 0.25, 0.125], ["Y", "4b", 0, 0.25, 0.625], ["F", "16f", 0.164, 0.0323, 0.7944]], "relaxed_in": "PBE0", "starting_structure": "a measured one from the Crystallography Open Database"}, "notes_on_the_results": {"notes": ["Electronic permittivity ε∞, with the ions held: 2.14 in the plane of a and b and 2.22 along c, with a mean of 2.17. Well below the gap and above the vibrations, the mean gives a refractive index of 1.472, and the birefringence is 0.026, with the higher index for a field along c.", "Born charges in e, as means over directions: Li +1.10, Y +3.54, F −1.16 (principal values −1.56, −1.16 and −0.76).", "Static permittivity, with the ions free and the cell held: 7.69 in the plane of a and b and 7.96 along c, with a mean of 7.78. Of the 5.61 that the ions add to the mean, 1.64 comes from the vibration at 147 cm⁻¹ (kinetic energy 88% F), 0.76 from that at 321 cm⁻¹ (78% F and 22% Y) and 0.71 from that at 207 cm⁻¹ (83% F). The polar vibrations' mean frequency, weighted by what each adds and taken over inverse squares, is 212 cm⁻¹.", "Optical vibrations at Γ, without the longitudinal shift, run from 147 to 450 cm⁻¹, and number 33. The lowest one's kinetic energy is 88% F, and the highest one's 65% Li and 35% F. With the field that a long polar wave brings, the highest frequency in any direction is 576 cm⁻¹, and that vibration's kinetic energy is 52% Li, 38% F and 10% Y."]}, "run_times": {"this_calculation": ["Our DFT code, PBE0 DFPT Γ-point phonons with their ground state (12 atoms, 32 k-points): 3.2 min on 16 vCPUs (AMD EPYC).", "Our DFT code, r²SCAN DFPT Γ-point phonons with their ground state, 2 runs (12 atoms): 27 s (32 k-points) and 71 s (75 k-points) on 16 vCPUs.", "Our DFT code, PBE0 single point (12 atoms, 16 k-points): 6 s on 16 vCPUs (AMD EPYC).", "Our DFT code, PBE0 DFPT permittivity and Born charges with their ground state (12 atoms, 16 k-points): 37 s on 16 vCPUs (AMD EPYC).", "Together these used 89 vCPU-minutes."]}}